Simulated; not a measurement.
{"formula": "C14H10F3NO", "space_group": "P-1", "property": "relaxed structure and formation energy", "method": {"name": "r²SCAN+rVV10", "program": "dft", "known_error": "On molecular and organic crystals with hydrogen in our tests, none with a Hubbard U, it put 14 formation energies 0.1 eV per atom below their measured enthalpies, and made volumes 5% too small, on average. Its competing phases and elements may have used any of our builds. Put on one zero, their energies agreed within 0.13 meV per atom in nine of ten, but about one magnetic run in fifty ended in another state."}, "notes": ["The hull is built from a list of measured and predicted phases of these elements, in the same method. Most of those were relaxed by a learned potential and then loosely by DFT, which in a few left the potential's cell as it was.", "The formation energy leaves out zero-point energy, which matters with so much hydrogen, and in our tests those of compounds rich in N–H bonds lay 0.06 to 0.19 eV per atom below their measured enthalpies.", "The cohesive energy is relative to free atoms, and not to free molecules.", "An organic compound can lie far above the hull and still keep, since its bonds change only over high barriers.", "The groups are judged by their atoms' distances, and leave out bonds to metals.", "A label such as C1 counts that element's sites, in the structure's order.", "The formation energy is relative to graphite, H₂ molecules, O₂ molecules, N₂ molecules and F₂ molecules.", "Our list of phases has no other structure of this formula, so none was compared.", "In a crystal of molecules, the gap in r²SCAN+rVV10 was typically 35 to 45% narrower than by G₀W₀ in our tests."], "structure": {"cell": {"a": 5.397, "b": 7.358, "c": 14.038, "alpha": 75.99, "beta": 81.54, "gamma": 89.23}, "sites": [["C", "2i", 0.0573, 0.1619, 0.3362], ["C", "2i", 0.0546, 0.7674, 0.8287], ["C", "2i", 0.1117, 0.1592, 0.2369], ["C", "2i", 0.1662, 0.7617, 0.6288], ["C", "2i", 0.1836, 0.6526, 0.2446], ["C", "2i", 0.1941, 0.6569, 0.3421], ["C", "2i", 0.277, 0.6922, 0.7935], ["C", "2i", 0.335, 0.6889, 0.694], ["C", "2i", 0.3485, 0.7411, 0.0651], ["C", "2i", 0.3777, 0.7342, 0.1703], ["C", "2i", 0.4012, 0.7396, 0.3657], ["C", "2i", 0.403, 0.1832, 0.7091], ["C", "2i", 0.4252, 0.7465, 0.4693], ["C", "2i", 0.415, 0.1837, 0.8071], ["H", "2i", 0.0094, 0.7674, 0.9063], ["H", "2i", 0.0252, 0.5857, 0.2265], ["H", "2i", 0.0458, 0.7713, 0.4959], ["H", "2i", 0.0418, 0.593, 0.3993], ["H", "2i", 0.19, 0.11, 0.3868], ["H", "2i", 0.2861, 0.1006, 0.2106], ["H", "2i", 0.2436, 0.1192, 0.69], ["H", "2i", 0.2654, 0.1194, 0.8653], ["H", "2i", 0.408, 0.6342, 0.8439], ["H", "2i", 0.5071, 0.6289, 0.6676], ["O", "2i", 0.3683, 0.2525, 0.5033], ["N", "2i", 0.2033, 0.7542, 0.5285], ["F", "2i", 0.1682, 0.8632, 0.0351], ["F", "2i", 0.2763, 0.5744, 0.0532], ["F", "2i", 0.4413, 0.2037, 0.9993]], "relaxed_in": "r²SCAN+rVV10", "before_relaxation": {"source": "a measured one from the Crystallography Open Database", "space_group": "P-1", "cell": {"a": 5.359, "b": 7.714, "c": 14.242, "alpha": 77.1, "beta": 81.61, "gamma": 89.61}, "sites": [["C", "2i", 0.0552, 0.1598, 0.3366], ["C", "2i", 0.0614, 0.7698, 0.8245], ["C", "2i", 0.1044, 0.1557, 0.2387], ["C", "2i", 0.162, 0.7602, 0.6282], ["C", "2i", 0.1853, 0.6494, 0.2465], ["C", "2i", 0.1934, 0.6548, 0.343], ["C", "2i", 0.2782, 0.6913, 0.7888], ["C", "2i", 0.3297, 0.6854, 0.691], ["C", "2i", 0.3562, 0.7369, 0.07], ["C", "2i", 0.3777, 0.7325, 0.1743], ["C", "2i", 0.3961, 0.7403, 0.3668], ["C", "2i", 0.4097, 0.1798, 0.7059], ["C", "2i", 0.4189, 0.7468, 0.47], ["C", "2i", 0.4197, 0.1819, 0.8025], ["H", "2i", 0.021, 0.769, 0.8922], ["H", "2i", 0.045, 0.586, 0.2307], ["H", "2i", 0.055, 0.766, 0.4993], ["H", "2i", 0.064, 0.595, 0.3926], ["H", "2i", 0.172, 0.109, 0.3817], ["H", "2i", 0.255, 0.101, 0.2154], ["H", "2i", 0.273, 0.12, 0.6891], ["H", "2i", 0.292, 0.122, 0.8527], ["H", "2i", 0.394, 0.639, 0.8306], ["H", "2i", 0.473, 0.628, 0.6683], ["O", "2i", 0.3735, 0.2499, 0.5034], ["N", "2i", 0.1953, 0.7519, 0.5284], ["F", "2i", 0.21, 0.8692, 0.0337], ["F", "2i", 0.2538, 0.5879, 0.0583], ["F", "2i", 0.4229, 0.2375, 0.9879]]}}, "values": {"formation_energy_eV_per_atom": -0.338, "energy_above_hull_meV_per_atom": 246, "cohesive_energy_eV_per_atom": 5.22, "band_gap_eV": 3.11, "gap_is_direct": false, "least_direct_gap_eV": 3.21, "density_g_per_cm3": 1.65, "volume_Å3_per_atom": 9.22, "magnetic_order": "none", "covalent_groups_of_non_metals_per_formula_unit": {"C14H10F3NO": 1}, "dimensions_of_bonding": 0, "is_polar": false, "nearest_neighbours_Å": {"H–N": 1.02, "C–H": 1.08, "C–O": 1.23, "C–F": 1.34, "C–C": 1.39}, "neighbours": {"C1, C2, C3, C5, C6, C7, C8, C12 and C14": "1 H at 1.08 Å and 2 C at 1.39 to 1.40 Å (C–C–C 119 to 121°)", "C4": "2 C at 1.40 Å and 1 N at 1.41 Å", "C9": "3 F (1 at 1.34, 1 at 1.35 and 1 at 1.36 Å) and 1 C at 1.50 Å", "C10 and C11": "3 C at 1.39 to 1.50 Å", "C13": "1 O at 1.23 Å, 1 N at 1.36 Å and 1 C at 1.49 Å", "H1, H2, H4, H5, H6, H7, H8, H9 and H10": "1 C at 1.08 Å", "H3": "1 N at 1.02 Å, facing 1 O at 2.24 Å (N–H···O 154°)", "O": "1 C at 1.23 Å", "N": "1 H at 1.02 Å and 2 C at 1.36 and 1.41 Å (C–N–C 128°)", "F1, F2 and F3": "1 C at 1.34 to 1.36 Å"}, "lowest_mixture_of_other_formulas": [{"formula": "C", "share_of_atoms": 0.466}, {"formula": "NH4HF2", "space_group": "Pmna", "share_of_atoms": 0.276, "formation_energy_eV_per_atom": -1.183, "structure_is_from": "the Materials Project"}, {"formula": "(H3O)F", "space_group": "Pnma", "share_of_atoms": 0.172, "formation_energy_eV_per_atom": -1.363, "structure_is_from": "the Materials Project"}, {"formula": "CH4", "space_group": "I-43m", "share_of_atoms": 0.086, "formation_energy_eV_per_atom": -0.258, "structure_is_from": "the Materials Project"}], "energy_above_that_mixture_meV_per_atom": 246}, "measured": ["Measured at 120 K: a = 5.359 Å, b = 7.714 Å, c = 14.242 Å, α = 77.10°, β = 81.61° and γ = 89.61° (Panini and Chopra, CrystEngComm, 2012; COD 7207426). The relaxed volume is 5.8% smaller. In the measured cell, the relaxed fractional coordinates put every atom within 0.30 Å of its measured place."], "notes_on_the_results": {"notes": ["DFT reaches this structure both by itself and after a learned potential has taken the relaxation's first steps. No distortion of lower symmetry was looked for, except any that an order of spins or orbitals brings, so the crystal may be unstable against one.", "Its volume ends 6% smaller than in the measured structure from which it began. The calculation leaves out thermal and zero-point expansion.", "The strongest bonds, judged by their lengths, form separate C₁₄H₁₀ONF₃ groups, and the shortest contact between those is H–O at 2.24 Å. Between atoms other than H it is F–F at 2.79 Å.", "No moments survive from a start with parallel spins.", "The band gap is indirect, from the zone-boundary point k = (0, 0, 0.5) to a point near k = (0.49, 0.37, 0.54). The least direct gap lies at the zone-boundary point k = (0.5, 0.5, 0.5). Here k is in the reciprocal axes of the conventional cell."]}, "run_times": {"relaxation_and_ground_state": ["The learned potential PET-MAD, first guess at the structure, which DFT may not use (58 atoms): 50 s on 4 vCPUs (AMD EPYC).", "r²SCAN+rVV10 single point, 2 runs (58 atoms, 20 k-points, spin-polarised): 14 to 15 s each on 16 vCPUs (AMD EPYC).", "r²SCAN+rVV10 relaxation, 4 runs (58 atoms): from 9 s (18 k-points, 2 steps) to 31 s (96 k-points, 2 steps) on 16 vCPUs, summing to 90 s.", "r²SCAN+rVV10 single point with band energies, 3 runs (58 atoms, 18 k-points): from 15 s (bands at 15 k-points) to 33 s (bands at 111 k-points) on 16 vCPUs, summing to 64 s.", "Together these used 52 vCPU-minutes."]}}